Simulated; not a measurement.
{"formula": "C10H10Cl2N2O4", "space_group": "P2_1/c", "property": "effective masses", "method": {"name": "r²SCAN+rVV10 without spin–orbit coupling or phonons, as the bare bands' conductivity masses, averaged over each edge's carriers at 300 K", "program": "The DFT code and BoltzTraP2 26.3.1"}, "notes": ["A carrier's mass is the harmonic mean over directions.", "The distance to the next band is the least at one k-point, among the states within 0.1 eV of the edge.", "Values are capped at 50 mₑ. A heavier mass is only rough, and the interpolation's noise can make it far too light.", "Coordinates of k are in the reciprocal axes of the conventional cell.", "The remaining notes are on the crystal's structure and ground state.", "In a crystal of molecules, the gap in r²SCAN+rVV10 was typically 35 to 45% narrower than by G₀W₀ in our tests."], "caution": "Some of these results are doubtful; see the notes after them.", "values": {"electron_mass_mₑ": 3.0, "electron_masses_by_direction_mₑ": {"along b": 1.1, "along c": 13, "normal to the bc plane": "over 50"}, "electron_density_of_states_mass_mₑ": 9.6, "effective_density_of_conduction_states_at_300_K_per_cm3": 7.5e+20, "conduction_bottom_at": "zone-boundary point k = (0, 0.5, 0.5)", "distance_to_the_next_conduction_band_eV": 0.0, "hole_mass_mₑ": 7.0, "hole_masses_by_direction_mₑ": {"at 2° from a": 4.6, "along b": 5.4, "at 2° from the normal to the ab plane": 44}, "hole_density_of_states_mass_mₑ": 7.8, "effective_density_of_valence_states_at_300_K_per_cm3": 5.5e+20, "valence_top_at": "Γ", "distance_to_the_next_valence_band_eV": 0.0}, "structure": {"cell": {"a": 8.805, "b": 5.084, "c": 12.632, "beta": 112.86}, "sites": [["C", "4e", 0.0237, 0.197, 0.434], ["C", "4e", 0.1185, 0.5465, 0.109], ["C", "4e", 0.144, 0.1564, 0.5438], ["C", "4e", 0.3727, 0.5995, 0.8951], ["C", "4e", 0.4694, 0.1439, 0.3953], ["H", "4e", 0.2104, 0.5828, 0.194], ["H", "4e", 0.242, 0.5466, 0.8584], ["H", "4e", 0.3362, 0.203, 0.1681], ["H", "4e", 0.3478, 0.6177, 0.5117], ["H", "4e", 0.3946, 0.7381, 0.8361], ["O", "4e", 0.2784, 0.187, 0.0829], ["O", "4e", 0.4403, 0.2333, 0.8043], ["N", "4e", 0.4141, 0.722, 0.0063], ["Cl", "4e", 0.0536, 0.0562, 0.8494]], "relaxed_in": "r²SCAN+rVV10", "starting_structure": "a measured one from the Crystallography Open Database"}, "ground_state": {"method": "r²SCAN+rVV10", "program": "dft", "energy_above_hull_meV_per_atom": 241, "magnetic_order": "none"}, "notes_on_the_results": {"notes": ["Electrons, whose edge lies at the zone-boundary point k = (0, 0.5, 0.5): 1.11 mₑ along b, 12.6 along c and 130 normal to the bc plane, with a harmonic mean of 3.03. Their density-of-states mass, with all bands and valleys, is 9.64 mₑ. Two bands meet at the edge, to within 5 meV.", "Two bands meet at the valence top, to within 5 meV.", "A check of the slopes at some points suggests that the interpolation makes the electrons about 7% too light."], "on_the_method": {"known_error": "We have no test on crystals of molecules or on bands as narrow as its electrons' and holes', whose masses depend strongly on the functional, and whose real carriers often hop as small polarons."}}, "run_times": {"this_property": ["r²SCAN+rVV10 single point with band energies, 7 runs (56 atoms, 18 k-points): from 8 s (bands at 1 k-point) to 81 s (bands at 250 k-points) on 16 vCPUs, summing to 5.5 min.", "BoltzTraP2, band interpolation and Boltzmann transport (56 atoms, 4 bands, 723 irreducible k-points): 18 s on 4 vCPUs (AMD EPYC).", "Together these used 89 vCPU-minutes."]}}